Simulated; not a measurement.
{"formula": "Sr6BiAl(BO3)6", "space_group": "R-3", "property": "large polarons", "method": {"name": "r²SCAN, by Fröhlich's model and Feynman's solution of it, from the band masses, the Born charges and the vibrations at Γ", "program": "dft", "known_error": "In our tests on six simple semiconductors and halides, the electrons' coupling lay within 20% of the value that follows from measurements in five (listed by Devreese, arXiv:cond-mat/0004497) and was half of it in CuCl (whose measured phonon we took from memory), and holes, edges of d or f bands and compounds of Pb, Bi or Po weren't tested."}, "notes": ["Spin–orbit coupling is left out. Where an edge is made of the levels of Bi, other than s levels, it can change that carrier's mass severalfold, and the other values change with the mass.", "Masses are in electron masses, at the polar phonons' energy from each band edge, and α is the Fröhlich coupling. The model leaves out short-range forces, which can trap a carrier whatever its α.", "Here k is in the reciprocal vectors of the cell that is given.", "The remaining notes are on the crystal's structure and ground state.", "With spin–orbit coupling a gap in r²SCAN is usually too narrow, so it needn't be nearer the real one than the gap without."], "structure": {"cell": {"a": 12.234, "c": 9.146}, "sites": [["Sr", "18f", 0.0419, 0.472, 0.3039], ["Bi", "3a", 0, 0, 0], ["Al", "3b", 0, 0, 0.5], ["B", "18f", 0.0572, 0.1914, 0.2471], ["O", "18f", 0.0073, 0.2619, 0.1965], ["O", "18f", 0.0322, 0.866, 0.1572], ["O", "18f", 0.0386, 0.1485, 0.3896]], "relaxed_in": "r²SCAN", "starting_structure": "a calculated one from the Materials Cloud three-dimensional crystals database, as copied in the data set Massive Atomic Diversity"}, "values": {"electron_frohlich_coupling": null, "electron_polaron_binding_meV": null, "electron_polaron_mass_m_e": null, "hole_frohlich_coupling": 8.33, "hole_polaron_binding_meV": null, "hole_polaron_mass_m_e": null, "mean_longitudinal_polar_phonon_meV": 56}, "ground_state": {"method": "r²SCAN", "program": "dft", "energy_above_hull_meV_per_atom": 0, "magnetic_order": "none"}, "notes_on_the_results": {"notes": ["ε∞ is 3.18 and ε₀ is 12.0, and 1/ε∞ − 1/ε₀, as a mean over directions, is 0.231. The longitudinal polar modes that screen most lie between 28 and 167 meV. One mean stands for them only roughly.", "Electrons, at the zone-boundary point k = (0.5, 0, 0.5): the conductivity mass is 5.1, and α uses ⟨√m⟩² = 7.0. Summed over the polar modes, α is 10.07, and with a mean phonon of 55 meV the length √(ħ/2mω) is 3.1 Å. The polaron is bound by 756 meV, and its mass is 650. By direction and band, the masses run from about 1.8 to 30 or more, so one mass stands for them only roughly. The polaron's binding and mass are unsure, since so strongly coupled a carrier may well trap itself and hop, which a large polaron's model doesn't describe. Many carriers would lie further from the edge than the band was followed, so the conductivity mass and the polaron's mass are rough. None of these numbers for the electrons counts as a value, since in some directions their band turns back short of the energy at which its mass is fitted, so that the fitted masses jump from one direction to the next, and since in r²SCAN another valley at the zone-boundary point k = (0.5, 0.5, 0), or a flat stretch of the band, lies within 0.05 eV of their edge, and the model leaves that out.", "Holes, at a point near k = (0, 1, 0.05): the conductivity mass is 3.9, and α uses ⟨√m⟩² = 4.8. Summed over the polar modes, α is 8.33, and with a mean phonon of 55 meV the length √(ħ/2mω) is 3.8 Å. The polaron is bound by 565 meV, and its mass is 260. With the band's anisotropy, the coupling adds to the polaron's mass, to first order, as α = 11.42 would in a round band. By direction and band, the masses run from about 1.5 to 12 or more, so one mass stands for them only roughly. The polaron's binding and mass count as no value, since so strongly coupled a carrier may well trap itself and hop, which a large polaron's model doesn't describe.", "Each band within 0.12 eV of an edge is calculated out to 0.4 Å⁻¹ from it, and interpolated smoothly between the calculated directions. The conductivity mass is from the carriers' mean squared speed in those bands, by Boltzmann's weights. Their kT is set to two fifths of the phonons' energy, so that a parabolic band's current would be carried at that energy.", "For the coupling and the range of masses, a band is taken as a parabola in each direction, which understates α and the polaron's mass where it flattens further out. Where it doesn't reach the phonons' energy, the parabola is fitted where it comes nearest to that, and is rough. In the coupling, a split-off band counts by its Boltzmann factor at 300 K, or is left out if it's over 0.04 eV away and flat in some direction. A polaron's mass is the conductivity mass times the factor that Feynman's whole solution gives for the ellipsoid that best fits its band.", "The remaining notes are on the crystal's structure and ground state.", "Without spin–orbit coupling, a wide gap in r²SCAN of an oxide of Bi is typically within about 10% of the measured edge of absorption."]}, "run_times": {"this_property": ["r²SCAN DFPT Γ-point phonons, permittivity and Born charges with their ground state (32 atoms, 3×3×3 k-mesh, further k-points of its own for the field's response): 89 s on 16 vCPUs (AMD EPYC).", "r²SCAN single point with band energies, 2 runs (32 atoms, 3×3×3 k-mesh): 23 s (bands at 134 k-points) and 28 s (bands at 189 k-points) on 16 vCPUs (AMD EPYC).", "r²SCAN single point with band energies, 3 runs (32 atoms, 3×3×3 k-mesh): from 10 s (bands at 1 k-point) to 17 s (bands at 9 k-points) on 4 vCPUs (AMD EPYC), summing to 44 s.", "Together these used 40 vCPU-minutes."]}}